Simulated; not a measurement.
{"formula": "CuCl", "space_group": "F-43m", "property": "the gap and the moments in a hybrid functional", "method": {"name": "a hybrid functional, starting from the crystal as relaxed in r²SCAN", "program": "dft", "settings": {"hybrid": "r2SCAN0"}, "run_in": "r²SCAN0", "as_run": ["The DFT code calculated the crystal as relaxed in r²SCAN, with no atom moved, in r²SCAN0, which has 25% exact exchange at every range, with the rest of exchange and correlation from r²SCAN."], "in_general": "Bands and any moments are made self-consistent in the hybrid from the ground state's magnetic order, with atoms held and without spin–orbit coupling. The less a crystal screens, the more exact exchange it needs. In our tests against 125 nonmagnetic solids' measured gaps, HSE06 was mostly nearer where PBE0 gave under 5 eV, which averaged 0.5 too wide. PBE0 was nearer above. Beyond 6.5 eV both fell short. The DFT code gives the levels and the moments, and our own scripts find the band edges among them."}, "notes": ["The DFT code calculated the crystal as relaxed in r²SCAN, with no atom moved, in r²SCAN0, which has 25% exact exchange at every range, with the rest of exchange and correlation from r²SCAN."], "values": {"band_gap_by_r²SCAN0_in_eV": 3.38}, "structure": {"cell": {"a": 5.357}, "sites": [["Cu", "4a", 0, 0, 0], ["Cl", "4c", 0.25, 0.25, 0.25]], "relaxed_in": "r²SCAN", "starting_structure": "a measured one from the Crystallography Open Database"}, "notes_on_the_results": {"notes": ["Band gap (r²SCAN0): 3.38 eV, direct, at Γ. r²SCAN's own gap is 0.97 eV, and direct."]}, "run_times": {"this_calculation": ["r²SCAN0 single point (2 atoms, 7×7×7 k-mesh): 9 s on 16 vCPUs (Intel Xeon)."]}}